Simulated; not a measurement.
{"formula": "Ag2CdSnBr6", "space_group": "R3", "property": "electric field gradients and quadrupole couplings", "method": {"name": "r²SCAN+rVV10", "program": "dft", "known_error": "In our tests on 74 crystals, 83 quadrupole couplings of various elements lay typically 10% from the measured ones, and within 25% four times in five, though small ones can be far off."}, "notes": ["The gradients are for atoms at rest. Vzz is the tensor's principal value of largest size. A coupling is the size of eQVzz/h, for the isotope's tabulated quadrupole moment Q (Stone, IAEA, INDC(NDS)-0833, 2021). A site's number counts its element's sites in the structure's order.", "Spin–orbit coupling is left out, which can move the gradients at and beside Sn. In our tests it moved some heavy elements' by next to nothing, and Bi's in Bi₂Se₃ by over half.", "The remaining notes are on the crystal's structure and ground state.", "r²SCAN+rVV10 puts Cu's and Ag's filled d levels too high, so such a compound's gap is typically 1 to 2 eV too narrow, and can close."], "caution": "Some of these results are doubtful; see the notes after them.", "structure": {"cell": {"a": 7.12, "c": 19.647}, "sites": [["Ag", "3a", 0, 0, 0], ["Ag", "3a", 0, 0, 0.4914], ["Cd", "3a", 0, 0, 0.6825], ["Sn", "3a", 0, 0, 0.1859], ["Br", "9b", 0.0135, 0.6988, 0.5927], ["Br", "9b", 0.0085, 0.3345, 0.7548]], "relaxed_in": "r²SCAN+rVV10", "starting_structure": "a calculated one from the Alexandria database"}, "values": {"sites": {"Ag1": {"Vzz_1e21_V_per_m2": 1.18, "asymmetry": 0.0}, "Ag2": {"Vzz_1e21_V_per_m2": 0.124, "asymmetry": 0.0}, "Cd": {"Vzz_1e21_V_per_m2": 0.37, "asymmetry": 0.0}, "Sn": {"Vzz_1e21_V_per_m2": 1.11, "asymmetry": 0.0}, "Br1": {"Vzz_1e21_V_per_m2": -14.2, "asymmetry": 0.95, "Vzz_axis": "at 88° to its shortest bond (to Ag)", "isotope": "79Br", "quadrupole_coupling_size_MHz": 106, "highest_NQR_line_MHz": 60.5}, "Br2": {"Vzz_1e21_V_per_m2": -16.4, "asymmetry": 0.93, "Vzz_axis": "at 82° to its shortest bond (to Cd)", "isotope": "79Br", "quadrupole_coupling_size_MHz": 123, "highest_NQR_line_MHz": 69.6}}}, "ground_state": {"method": "r²SCAN+rVV10", "program": "dft", "energy_above_hull_meV_per_atom": 42, "magnetic_order": "none"}, "notes_on_the_results": {"notes": ["By Löwdin's projections, Br1's p orbital along the axis of Vzz holds 1.91 electrons, and the two across it 1.80 each on average; Br2's p orbital along the axis of Vzz holds 1.92 electrons, and the two across it 1.80 each on average. These counts move charge from anions to cations, so they compare only between sites with like neighbours, and to about 0.03 electron. In our tests an imbalance of under 0.2 electron followed the gradient poorly.", "Where the asymmetry is near 1, Vzz's sign and axis say little."]}, "run_times": {"this_property": ["r²SCAN+rVV10 single point with electric field gradients (10 atoms, 162 k-points): 49 s on 4 vCPUs (Intel Xeon).", "r²SCAN+rVV10 single point (10 atoms, 162 k-points): 66 s on 4 vCPUs (Intel Xeon).", "Together these used 7.7 vCPU-minutes."]}}